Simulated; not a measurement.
{"step": "MoO2I2* → MoOI2* + O*", "covered_by": "O*, 12 in the cell, or 10.7 a nm²", "face": "Mo(110)", "about": "Part of a network of reactions for the thermal atomic layer deposition of Mo on itself. The slab was cut from the crystal at rev-vdW-DF2's lattice (a = 3.149 Å), and is 6.7 Å thick, with its lowest 50% of atoms held. In rev-vdW-DF2's tests of this slab with Cl, CO and an adatom, a finer k-mesh than the energies' moved an energy of adsorption by up to 0.03 eV (1.5%), a wider cell (where the site was the same) by 0.02 eV (0.8%), and more held layers by 0.02 eV (0.9%), where the percentages are of those energies' mean size. ", "method": "Plane-wave PAW DFT in our DFT code. rev-vdW-DF2 made the structures and vibrations, from starts that learned potentials proposed, and r²SCAN+rVV10, optB88-vdW and RPBE are single points on those structures. optB88-vdW is close kin to rev-vdW-DF2, so their agreement shows little. RPBE has no dispersion, so it binds large fragments too weakly, to the slab and to each other. A star marks what is adsorbed. Energies are electronic, with no zero-point energy unless they say so. PET-MAD ran with D3 dispersion. The slab is Mo64, with its lowest 32 atoms held, in a cell of 1.12 nm² by 25 Å, with a dipole correction. Its k-mesh is 2×2 shifted for structures and 3×3 for energies, which are extrapolated from a Gaussian smearing of 0.2 eV. Each energy had a search for lower electronic states. rev-vdW-DF2's also tested for a magnet, and the other methods have spin only where it found one. In a bond or a structure the slab's atoms are marked (s) and the layer's (l), and z is from the slab's highest atom under the layer alone. Atoms count as bonded within 1.22 times the sum of their covalent radii plus 0.1 Å, and hollows of different stacking aren't told apart. Wavenumbers are with the slab held still, so by the reduced mass the stretch of a bond to one of its atoms is too low, by up to about half where that atom is much the lighter. The layer is held still too, so the stretch of a heavy atom's bond to one of its light atoms can be several times too low. The layer's copies are spectators, and whatever the equation names is added to them. Every structure has that same count, which stay whole on the slab but are arranged anew, and its energy is taken against the layer alone, as its own search arranged it, which needn't be the lowest way. What is added can squeeze the spectators into the rest of a small cell, which can cost more than on a wide face at this coverage. Only a metal atom that is added, bare or in a complex, may bond to spectators, and not if one of its ligands is their like. Any other bond to one counts as another species, and so as another step. Whether such a layer would form, or last at a process's temperature, isn't tested here. Each reactant and product is at its lowest found, in a cell of its own with the whole layer. But MoO2I2* was sought by landing the free molecule, so a lower form may lie behind a barrier. A path may pass through such a form, and the values still count from the given one.", "the_layer_alone_in_rev-vdW-DF2": {"copies_by_their_bonds": {"O to 3 Mo": 11, "O to 4 Mo": 1}}, "search": "The learned potential PET-MAD began 18 scans and 40 guesses with the bonds half made, tried tops in 64 further arrangements of the spectators, and refined the lowest. Another search began from a low pose of MoO2I2* that DFT had relaxed. DFT tried only the lowest few paths, and a lower one may exist. Moves between sites, of the spectators too, are taken to be faster than the step.", "known_errors": ["Against 15 barriers of small molecules on Ru, Rh, Ir and NiAl, derived from measurements (three are those of functionals that match molecular beams, one of them RPBE), the mean absolute error was 0.41 eV (46% of the mean size) in rev-vdW-DF2, 0.50 (55%) in r²SCAN+rVV10, 0.35 (39%) in optB88-vdW and 0.16 (18%) in RPBE. On average rev-vdW-DF2 put the 7 from the gas 0.56 eV (77%) too low, the 5 splittings on the surface 0.29 eV (31%) too low and the 3 recombinations 0.28 eV (22%) too high. In rev-vdW-DF2, 29 differences between them of over 0.2 eV (0.87 on average) were 58% off, and 86% had the right sign. So rev-vdW-DF2 missed our pass mark (0.2 eV and 25%, with differences under 50% off and 85% right in sign). RPBE met it. Trends between faces are barely tested. No measured case had a halogen, a precursor or a large ligand, or was on Mo or a silicide.", "In all 26 whole reactions that were checked against tabulated enthalpies (of metal halides, carbonyls and RuO₄), all four methods put the way from the gaseous precursor to the film too far uphill, by a mean 1.6 to 1.9 eV a molecule (47% to 57% of the mean size). Their spread doesn't show this error, and how it's shared among the steps is unknown.", "That check is of clean faces. Among spectators only two values were checked, water's binding among O on Ru and CO's barrier to burning among O on Rh (with 0.44 of a layer, against the measured 0.5), and the mean absolute error was 0.18 eV (20% of the mean size) in rev-vdW-DF2, 0.33 (37%) in r²SCAN+rVV10, 0.18 (21%) in optB88-vdW and 0.27 (30%) in RPBE. These are too few for a pass.", "A lower arrangement may exist. A fragment that is no step's reactant has seldom had such a start.", "Of 161 random states and tops on covered faces, a search twice as long from another seed found one lower by over 0.1 eV for 29 (18%), by 1.12 eV at most, and only a higher one for 25. It found one for 1 of the 2 that had none.", "In 14 random cases with no spin in the narrower cells, VASP's r²SCAN+rVV10 gave the saddles' heights over their two ends within 0.008 eV of this program's on average (1.0% of their mean size), and 0.04 eV at worst."], "outcome": "The top is a saddle that was converged on DFT's forces, with a negative curvature along its mode. DFT relaxations from its two sides gave the structures before and after it. Those could stop at 0.05 eV/Å, so either may be a shelf and no true minimum.", "top_above_the_reactants_eV": {"covered": {"rev-vdW-DF2": 0.63, "r²SCAN+rVV10": 0.69, "optB88-vdW": 0.51, "RPBE": 0.48, "range": "0.21 eV, 36% of their mean size (0.18 eV without RPBE)"}, "clean": {"rev-vdW-DF2": 0.42, "r²SCAN+rVV10": 0.45, "optB88-vdW": 0.4, "RPBE": 0.38}}, "top_above_the_free_molecule_eV": {"covered": {"rev-vdW-DF2": -2.76, "r²SCAN+rVV10": -3.24, "optB88-vdW": -2.73, "RPBE": -0.46, "range": "2.78 eV, 121% of their mean size (0.51 eV without RPBE)", "signs": "agree"}, "clean": {"rev-vdW-DF2": -5.86, "r²SCAN+rVV10": -6.55, "optB88-vdW": -5.74, "RPBE": -3.64}}, "top_above_the_products_eV": {"covered": {"rev-vdW-DF2": 0.99, "r²SCAN+rVV10": 1.07, "optB88-vdW": 0.87, "RPBE": 0.79, "range": "0.28 eV, 30% of their mean size (0.20 eV without RPBE)"}, "clean": {"rev-vdW-DF2": 0.69, "r²SCAN+rVV10": 0.68, "optB88-vdW": 0.72, "RPBE": 0.71}}, "reaction_energy_eV": {"covered": {"rev-vdW-DF2": -0.36, "r²SCAN+rVV10": -0.38, "optB88-vdW": -0.35, "RPBE": -0.31, "range": "0.07 eV, 20% of their mean size (0.03 eV without RPBE)", "signs": "agree"}, "clean": {"rev-vdW-DF2": -0.27, "r²SCAN+rVV10": -0.24, "optB88-vdW": -0.32, "RPBE": -0.33}}, "rise_of_the_top_from_the_clean_face_eV": {"rev-vdW-DF2": 3.1, "r²SCAN+rVV10": 3.32, "optB88-vdW": 3.01, "RPBE": 3.17, "range": "0.31 eV, 10% of their mean size (0.31 eV without RPBE)", "signs": "agree"}, "entrance": "PET-MAD pressed the molecule through the layer onto the slab and lifted it off in several ways, and DFT relaxed only the highest point of the lowest one or two, with the height of its centre held and springs that keep its bonds from stretching far, which can raise it. A point whose layer then moved by over 0.8 Å is passed over, so the easiest way in may be lower. It lay 3.1 Å from the slab, and at -0.60 eV against the free molecule in rev-vdW-DF2. So no clear barrier over the gas was seen, but the potential may hide one further in.", "rates": {"about": "By transition-state theory, at kT/h over the highest in free energy of the top and the two sides, with no tunnelling, diffusion or count of equivalent paths. Where two fragments meet, a constant is per site, and is to be multiplied by both coverages. The adsorbate's atoms vibrate harmonically on a rigid slab, with imaginary modes and those under 50 cm⁻¹ raised to that, which understates the entropy of what is loosely bound. They leave out the layer's own vibrations and the entropy of its arrangements.", "°C": [200, 300, 400], "forward": {"rev-vdW-DF2_zero_point_change_to_the_top_eV": 0.0, "rev-vdW-DF2_prefactor_over_the_top_at_300_°C_per_s": "3.3e+12", "log10_rate_constant_per_s": {"rev-vdW-DF2": [5.8, 7.0, 7.8], "r²SCAN+rVV10": [5.2, 6.5, 7.4], "optB88-vdW": [7.1, 8.0, 8.7], "RPBE": [7.4, 8.3, 8.9], "range": [2.2, 1.8, 1.5], "range_without_RPBE": [1.9, 1.5, 1.3]}}, "backward": {"rev-vdW-DF2_zero_point_change_to_the_top_eV": -0.01, "rev-vdW-DF2_prefactor_over_the_top_at_300_°C_per_s": "2.5e+12", "log10_rate_constant_per_s": {"rev-vdW-DF2": [1.9, 3.7, 5.0], "r²SCAN+rVV10": [1.1, 3.1, 4.5], "optB88-vdW": [3.2, 4.8, 6.0], "RPBE": [4.1, 5.5, 6.5], "range": [3.0, 2.4, 2.0], "range_without_RPBE": [2.1, 1.7, 1.5]}}, "from_the_gas": {"about": "Of an ideal gas that is trapped at every collision, and then either leaves or takes this step, on 15 sites a nm². It assumes a free way to where the path begins, which may be a ready hole in the layer, so the real chance may be orders of magnitude lower.", "collisions_per_site_and_s_at_10_Pa": [4100.0, 3800.0, 3500.0], "log10_chance_per_collision_if_the_way_in_is_free": {"rev-vdW-DF2": [0.0, 0.0, 0.0], "r²SCAN+rVV10": [0.0, 0.0, 0.0], "optB88-vdW": [0.0, 0.0, 0.0], "RPBE": [-2.0, -2.7, -3.2], "range": [2.0, 2.7, 3.2], "range_without_RPBE": [0.0, 0.0, 0.0]}}}, "in_rev-vdW-DF2": {"apart": {"MoO2I2*": "Mo to 4 Mo; I to 3 Mo; O to 3 Mo (×2)", "MoOI2*": "Mo to 4 Mo; I to 2 Mo; I to 1 Mo; O to 3 Mo", "O*": "O to 3 Mo"}, "along_the_path": {"before": {"eV_against_the_top_on_the_structures_mesh": -0.07, "parting_Mo1–O5_Å": 2.23, "bonded": "Mo to 3 Mo; I to 1 Mo; O to 3 Mo (×2)"}, "top": {"eV_against_the_top_on_the_structures_mesh": 0.0, "parting_Mo1–O5_Å": 2.7, "bonded": "Mo to 3 Mo; I to 1 Mo; O to 3 Mo (×2)"}, "after": {"eV_against_the_top_on_the_structures_mesh": -0.46, "parting_Mo1–O5_Å": 3.88, "bonded": "Mo to 4 Mo; I to 2 Mo; O to 3 Mo (×2)"}}, "at_the_top": {"bonds_to_the_slab_Å": {"Mo1–Mo(s)": [2.58, 2.59, 3.15], "I2–Mo(s)": [3.21], "O4–Mo(s)": [2.05, 2.14, 2.26], "O5–Mo(s)": [2.02, 2.06, 2.15]}, "own_bonds_Å": {"Mo1–I2": 2.61, "Mo1–I3": 2.58, "Mo1–O4": 2.02}, "bader_charge_e": -1.5, "bader_charges_e": {"Mo1": 0.94, "I2": -0.15, "I3": -0.21, "O4": -1.05, "O5": -1.03}, "work_function_eV": {"the_layer_alone": 5.94, "with_it": 5.69}, "wavenumbers_cm-1": "40i 29 44 45 63 97 142 215 256 282 369 396 467 505 539", "to_the_nearest_spectators_Å": ["O4–O(l) 2.72", "O5–O(l) 2.79", "O5–O(l) 2.86"], "structure_Å": "Mo1 0.00 0.00 2.01; I2 -1.60 1.71 3.16; I3 -0.17 -1.96 3.68; O4 1.35 1.26 1.19; O5 2.24 -1.20 1.10; Mo(s) 1.14 -0.26 -0.30; Mo(s) 0.19 2.28 -0.17; Mo(s) -1.57 -0.44 0.00; Mo(s) -2.48 2.18 0.11; Mo(s) 2.94 2.24 -0.09; Mo(s) 1.94 -2.86 -0.09; Mo(s) 3.82 -0.34 -0.07; O(l) 0.57 3.87 1.07; O(l) 3.26 -3.80 1.09; O(l) 5.10 -1.29 1.12"}}, "doubts": ["Some of these results are doubtful; see the notes after them."], "notes_on_the_results": {"doubts": ["On PET-MAD 20 of 56 starts of MoO2I2* broke up, so it may split where it reaches the slab, as most of those starts put it in a ready hole in the layer. Its state is only the lowest that stayed whole.", "On PET-MAD 109 of 112 starts of MoO2I2* on the clean face broke up, so it may split as it lands. Its state is only the lowest that stayed whole.", "In rev-vdW-DF2 1 of 5 starts of MoOI2* didn't stay as they were. The lowest of those bonded to a spectator, or changed or pushed off one, 0.11 eV above the given state.", "In rev-vdW-DF2 3 of 5 starts of MoOI2* on the clean face didn't stay as they were. The lowest of those became MoOI* + I*, 0.50 eV below the given state, which may be short-lived."]}, "run_times": ["a search for a fragment's layers with the learned potential PET-MAD (89 atoms): 1,288 s on 16 vCPUs (AMD EPYC).", "anneals by molecular dynamics, and relaxations with a learned potential, and not DFT (76 atoms): 125 s on one shared H100.", "relaxations with a learned potential, and not DFT (76 atoms): 2 s on one shared H100.", "rev-vdW-DF2 relaxation of a slab in our DFT code, 5 runs (76 atoms): 40 to 74 s each on 16 vCPUs (AMD EPYC, Intel Xeon).", "rev-vdW-DF2 single point on a slab in our DFT code, with a search for lower electronic states, 4 runs (76 to 81 atoms): 20 to 650 s each on 16 vCPUs (AMD EPYC, Intel Xeon).", "a search for a fragment's poses with the learned potential PET-MAD (69 atoms): 658 s on 16 vCPUs (AMD EPYC).", "a search for a step's saddles with the learned potential PET-MAD, 3 runs (69 to 81 atoms): 846 to 1,097 s each on 16 vCPUs (AMD EPYC).", "a search for a fragment's poses among spectators with the learned potential PET-MAD (81 atoms): 478 s on 16 vCPUs (AMD EPYC).", "rev-vdW-DF2 search for a saddle and its ends in our DFT code, with the learned potential PET-MAD choosing the steps, 2 runs (81 atoms): 1,182 to 1,515 s each on 16 vCPUs (AMD EPYC).", "r²SCAN+rVV10 single point on a slab in our DFT code, with a search for lower electronic states, 2 runs (76 to 81 atoms): 150 to 200 s each on 16 vCPUs (AMD EPYC).", "optB88-vdW single point on a slab in our DFT code, with a search for lower electronic states, 2 runs (76 to 81 atoms): 68 to 89 s each on 16 vCPUs (AMD EPYC, Intel Xeon).", "RPBE single point on a slab in our DFT code, with a search for lower electronic states, 2 runs (76 to 81 atoms): 35 to 42 s each on 16 vCPUs (AMD EPYC).", "rev-vdW-DF2 force constants of an adsorbate by finite differences in our DFT code (81 atoms): 965 s on 16 vCPUs (Intel Xeon)."]}